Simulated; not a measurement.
{"formula": "MnCo5", "space_group": "Cmmm", "property": "Bader charges", "method": {"name": "r²SCAN, with Bader's analysis of the density", "program": "our DFT code", "known_error": "In our tests on over 100 crystals, our DFT code's and VASP's mean charges of an element differed by 0.01 e in the median, and by about 0.3 e at most, in perchlorates, where our DFT code's match a calculation with all the electrons."}, "notes": ["Sites are numbered by element in the order of the structure's list, and are given only where an element's atoms differ by 0.05 e or more.", "A Bader charge is not an oxidation state: in a salt it's usually smaller, and in an alloy it also counts how the atoms share the space.", "Our own script averages the atoms' charges, and gives any maximum of the density on a bond between two like atoms of a non-metal or metalloid to those atoms.", "Electrons between the atoms, as in an electride, count as an atom's unless the density has a maximum there.", "The remaining notes are on the crystal's structure and ground state.", "r²SCAN can give a metal moments that are too large, or that the real one lacks, and can choose the wrong order."], "caution": "The crystal's structure or ground state is in some doubt; see the notes after the results.", "values": {"mean_charges_e": {"Mn": 0.45, "Co": -0.09}, "charges_of_unlike_sites_e": {"Co1": -0.2, "Co2": -0.11, "Co3": -0.02}, "mean_basin_volumes_Å3": {"Mn": 10.5, "Co": 11.5}}, "structure": {"cell": {"a": 2.819, "b": 12.047, "c": 4.01}, "sites": [["Mn", "2a", 0, 0, 0], ["Co", "2c", 0.5, 0, 0.5], ["Co", "4i", 0, 0.3308, 0], ["Co", "4j", 0, 0.1662, 0.5]], "relaxed_in": "r²SCAN", "starting_structure": "a calculated one from the Alexandria database"}, "ground_state": {"method": "r²SCAN", "program": "our DFT code", "energy_above_hull_meV_per_atom": 0, "magnetic_order": "ferromagnetic"}, "notes_on_the_results": {"notes": ["The remaining notes are on the crystal's structure and ground state.", "The crystal's relaxation moved far from the starting structure.", "The crystal's relaxation began in space group Amm2 with 6 atoms in the primitive cell, and ended within 0.03 Å of the higher symmetry of space group Cmmm."]}, "run_times": {"this_property": ["Our DFT code, r²SCAN single point with Bader charges (6 atoms, 1,296 k-points, spin-polarised): 2.4 min on 4 vCPUs (AMD EPYC)."]}}